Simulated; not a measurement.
{"formula": "Mg3Ni9C2P", "space_group": "P-3m1", "property": "optical response and colour of a metal", "method": {"name": "r²SCAN", "program": "dft", "known_error": "In our tests on 21 metals, its reflectance near 633 nm missed the measured one by 4 percentage points in the median, but by 19 to 28 in copper, TiN and AuAl₂, and in an earlier test by 38 in VN."}, "notes": ["The spectrum is that of independent particles, without local fields or spin–orbit coupling. The free electrons' damping isn't calculated, but taken as 0.1 eV. The transitions between bands are smeared by 0.1 eV, and their lifetimes, which would smooth peaks and dips, are left out.", "A reflectance is a flat surface's at normal incidence, and the colour is that of its mirror reflection in daylight. They and ε are means over polarisations. The film is free-standing and has that mean ε, and the sunlight is AM1.5G. The sphere is far smaller than the wavelength, and a value for a range is a mean over photon energy.", "The lowest plasmon is taken as the first energy at which ε₁ rises through zero with an ε₂ under 2, or under 5 if that zero is sharp. The strongest peak of energy loss can lie far higher. Over 8 eV ε₁ often grazes zero, so the plasmon can be many eV wide, and another zero could have counted. Its energy hasn't been tested against measurement."], "structure": {"cell": {"a": 5.187, "c": 7.602}, "sites": [["Mg", "1a", 0, 0, 0], ["Mg", "2d", "1/3", "2/3", 0.3881], ["Ni", "3e", 0.5, 0, 0], ["Ni", "6i", 0.1627, 0.8373, 0.7166], ["C", "2d", "1/3", "2/3", 0.8507], ["P", "1b", 0, 0, 0.5]], "relaxed_in": "r²SCAN", "starting_structure": "a calculated one from the Alexandria database"}, "values": {"unscreened_plasma_energy_of_free_electrons_eV": 2.88, "least_unscreened_plasma_energy_over_polarisations_eV": 2.51, "polarisation_of_plasmon_and_onset": "across c", "lowest_plasmon_eV": 16.99, "interband_onset_eV": null, "reflectance_percent": {"450 nm": 39, "550 nm": 50, "633 nm": 57, "650 nm": 57}, "permittivity_at_633_nm": {"ε1": -5.6, "ε2": 15}, "interband_ε2": {"0.5 eV": 66, "0.75 eV": 42, "1 eV": 38, "1.25 eV": 31, "1.5 eV": 20, "2 eV": 14, "3 eV": 8.8, "5 eV": 5.7}, "plasmonic_quality_−ε1/ε2_at_633_nm": 0.38, "colour_CIELAB": {"L*": 77, "a*": 2, "b*": 13, "C*": 13}, "sunlight_absorbed_by_an_opaque_piece_percent": 43, "daylight_through_a_10_nm_film_percent": 37, "width_of_hyperbolic_range_eV": 0.0, "absorption_of_a_small_sphere_in_water_um2_per_um3": {"400 to 700 nm": 23, "700 to 1350 nm": 6.2}, "mean_interband_ε2_from_800_to_2500_nm": 37}, "ground_state": {"method": "r²SCAN", "program": "dft", "energy_above_hull_meV_per_atom": 68, "magnetic_order": "none"}, "notes_on_the_results": {"notes": ["The free electrons' plasma energy is 2.88 eV (3.0 across c and 2.5 along c). The plasmon is given for light polarised across c, where the crystal conducts best. That polarisation's ε₁ first rises through zero at 2.52 eV, but with an ε₂ of 8.7 that is too damped to count as a plasmon. The lowest zero that is sharp, or has little loss, is the plasmon at 16.99 eV.", "For light polarised across c, the ε₂ of the transitions between bands is already over 1 at 0.3 eV, the lowest energy that is looked at, so no onset is given. A clear window, in which it stays under 1 just above the plasmon, is looked for only where the plasmon lies under 5 eV.", "At 633 nm, depending on the polarisation, it reflects 54% across c and 64% along c, a contrast of 10 points.", "The absorption of a small sphere of it in water has no strong, clear peak between 0.5 and 5 eV, but rises to 73 μm² per μm³ by 5 eV. The sphere's plasmon needs ε₁ near −3.5 and a small ε₂.", "From 2.52 eV to 5.68 eV, ε₁ is negative for one polarisation and positive for another, and that is the widest of several such stretches. But to count as hyperbolic it has to be larger in size than ε₂ in both, and no such range is 0.05 eV wide. Within that stretch it comes nearest at 4.13 eV, where ε is 1.7 + 7.8i across c and −1.8 + 7.9i along c."]}, "run_times": {"this_property": ["r²SCAN single point with independent-particle optics (15 atoms, 450 k-points, 209 bands, k·p interpolation between the k-points): 4.7 min on 4 vCPUs (Intel Xeon)."]}}